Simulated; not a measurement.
{"formula": "Ra2PdO4", "space_group": "I4/mmm", "property": "electric field gradients and quadrupole couplings", "method": {"name": "r²SCAN", "program": "dft", "known_error": "In our tests on 74 crystals, 83 quadrupole couplings of various elements lay typically 10% from the measured ones, and within 25% four times in five, though small ones can be far off."}, "notes": ["The gradients are for atoms at rest. Vzz is the tensor's principal value of largest size. A coupling is the size of eQVzz/h, for the isotope's tabulated quadrupole moment Q (Stone, IAEA, INDC(NDS)-0833, 2021). A site's number counts its element's sites in the structure's order.", "We haven't compared a gradient at Ra with measurement, so the known error doesn't cover it.", "The values leave out spin–orbit coupling.", "The remaining notes are on the crystal's structure and ground state.", "Nearly all the compounds of Ra from which the hull is built are copies of like elements' compounds, so a missing competing phase is likelier than usual."], "caution": "Some of these results are doubtful; see the notes after them.", "structure": {"cell": {"a": 4.139, "c": 13.577}, "sites": [["Ra", "4e", 0, 0, 0.358], ["Pd", "2a", 0, 0, 0], ["O", "4c", 0, 0.5, 0], ["O", "4e", 0, 0, 0.1494]], "relaxed_in": "r²SCAN", "starting_structure": "a guess, made by putting other elements into another crystal's structure, with its cell estimated from like compounds, by learned potentials and a fit to DFT's volumes"}, "values": {"sites": {"Ra": {"Vzz_1e21_V_per_m2": -0.2, "asymmetry": 0.0}, "Pd": {"Vzz_1e21_V_per_m2": null}, "O1": {"Vzz_1e21_V_per_m2": 19.6, "asymmetry": 0.05, "Vzz_axis": "at right angles to c (towards a neighbouring Pd)", "isotope": "17O", "quadrupole_coupling_size_MHz": 12.1, "highest_NQR_line_MHz": 3.64}, "O2": {"Vzz_1e21_V_per_m2": 11.2, "asymmetry": 0.0, "Vzz_axis": "along c (towards a neighbouring Pd)", "isotope": "17O", "quadrupole_coupling_size_MHz": 6.94, "highest_NQR_line_MHz": 2.08}}}, "ground_state": {"method": "r²SCAN", "program": "dft", "energy_above_hull_meV_per_atom": 30, "magnetic_order": "none"}, "notes_on_the_results": {"notes": ["In 10²¹ V/m², Vzz comes out as −2.89 (asymmetry 0.00) at Pd. That isn't given as a value, since it's what is left of large parts that cancel, on which our codes have disagreed.", "By Löwdin's projections, O1's p orbital along the axis of Vzz holds 1.34 electrons, and the two across it 1.78 each on average; O2's p orbital along the axis of Vzz holds 1.45 electrons, and the two across it 1.73 each on average. These counts move charge from anions to cations, so they compare only between sites with like neighbours, and to about 0.03 electron. In our tests such counts followed large changes of a gradient, but not always those of about 10%.", "At Ra, a coarser mesh of k-points may change the gradient by up to a quarter, or by 0.04 × 10²¹ V/m² where it is small."]}, "run_times": {"this_property": ["r²SCAN single point with electric field gradients (7 atoms, 3,456 k-points): 23 s on 16 vCPUs (Intel Xeon).", "r²SCAN single point with electric field gradients (7 atoms, 1,728 k-points): 40 s on 4 vCPUs (Intel Xeon).", "r²SCAN single point (7 atoms, 800 k-points): 33 s on 4 vCPUs (Intel Xeon).", "Together these used 11 vCPU-minutes."]}}